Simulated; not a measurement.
{"formula": "NaSnBrCl2", "space_group": "P2_1/m", "property": "orbital make-up of the electronic states", "method": {"name": "r²SCAN+rVV10, with Löwdin's projections of the states", "program": "our DFT code", "known_error": "In our tests on 61 crystals, our DFT code and VASP agreed within 0.05 eV on a centre and 1 point on a share nine times in ten, but another choice of orbitals often changes a share by 10 to 60% of itself, and typically moves a centre by 0.1 eV, or by 0.3 for an early metal's d and 0.7 for a metal's p."}, "notes": ["Our DFT code projects the states on free atoms' orbitals, made orthogonal by Löwdin's method, and our own script averages over energy, so counts and shares are approximate.", "A shell's centre is the mean energy of the middle 80% of its filled states, over all its element's atoms, and its marks are the means around their 10% and 90% points. Its count includes its share of the bonds, so a formally empty shell has one too.", "Energies are from the valence-band top, and states are counted down to −17 eV. A shell may have gaps between its marks, so its centre is a mean and needn't be a level. Weight in a distant band can pull a mark far out, and the centre too.", "The shares of the highest filled and the lowest empty state are means over any states that are degenerate with them. Those within 0.3 eV can differ, since a flatter band nearby can outweigh that state.", "The rest of the states lies in shells that aren't named, such as most elements' outer s, or in no orbital, as between the atoms. Most metals' empty p shells aren't projected on, so their neighbours' counts and shares take in part of that weight.", "These states are calculated without spin–orbit coupling, which would split Br 4p and Sn 5p.", "The remaining notes are on the crystal's structure and ground state.", "The gap of a halide in r²SCAN+rVV10 is typically 25 to 35% too narrow, by our tests."], "caution": "The crystal's structure or ground state is in some doubt; see the notes after the results.", "structure": {"cell": {"a": 6.274, "b": 5.249, "c": 8.734, "beta": 74.94}, "sites": [["Na", "2e", 0.1703, 0.25, 0.0915], ["Sn", "2e", 0.2521, 0.25, 0.5832], ["Br", "2e", 0.5268, 0.25, 0.2303], ["Cl", "2e", -0.0483, 0.25, 0.8552], ["Cl", "2e", 0.9063, 0.25, 0.4452]], "relaxed_in": "r²SCAN+rVV10", "starting_structure": "a calculated one from the Alexandria database"}, "values": {"filled_shells": {"Sn 5s": {"electrons_per_atom": 1.9, "centre_eV": -4.79, "lower_mark_eV": -7.6, "upper_mark_eV": -0.3}, "Sn 5p": {"electrons_per_atom": 1.4, "centre_eV": null, "lower_mark_eV": null, "upper_mark_eV": -1.4}, "Br 4p": {"electrons_per_atom": 5.6, "centre_eV": -1.27, "lower_mark_eV": -2.7, "upper_mark_eV": -0.4}, "Cl 3p": {"electrons_per_atom": 5.5, "centre_eV": -2.81, "lower_mark_eV": -4.8, "upper_mark_eV": -1.6}}, "shares_within_0.3_eV_of_the_valence_band_top_percent": {"Br 4p": 55, "Sn 5s": 21, "Cl 3p": 20, "Sn 5p": 3, "the rest": 1}, "shares_within_0.3_eV_of_the_conduction_band_bottom_percent": {"Sn 5p": 73, "Br 4p": 9, "Cl 3p": 5, "Sn 5s": 1, "the rest": 13}, "shares_of_the_highest_filled_state_percent": {"Br 4p": 56, "Cl 3p": 20, "Sn 5s": 20, "Sn 5p": 3, "the rest": 1}, "shares_of_the_lowest_empty_state_percent": {"Sn 5p": 74, "Br 4p": 9, "Cl 3p": 3, "the rest": 15}}, "ground_state": {"method": "r²SCAN+rVV10", "program": "our DFT code", "energy_above_hull_meV_per_atom": 91, "magnetic_order": "none"}, "notes_on_the_results": {"notes": ["Part of Sn 5p lies far down, among the s bands, which pull its lower mark down to −14.9 eV, and can pull its centre too, which comes out at −4.53 eV, so neither is given as a value.", "The remaining notes are on the crystal's structure and ground state.", "The crystal's relaxation moved far from the starting structure."]}, "run_times": {"this_property": ["Our DFT code, r²SCAN+rVV10 single point with density of states (10 atoms, 60 k-points, 693-point k-mesh for the density of states): 16 s on 16 vCPUs (Intel Xeon)."]}}